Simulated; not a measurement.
{"formula": "YScAl", "space_group": "P-62m", "property": "magnetic ground state among collinear orders", "method": {"name": "r²SCAN", "program": "dft", "known_error": "On metals with no moment on V to Ni or in an f shell in our tests, it told rightly whether a magnet has a net moment or is an antiferromagnet in 4 of 7, gave moments to 7 of 18 that have no magnetic order, and made weak magnets' moments several times too large. Its competing phases and elements may have used any of our builds. Put on one zero, their energies agreed within 0.13 meV per atom in nine of ten, but about one magnetic run in fifty ended in another state."}, "notes": ["The moments are spins alone, and a site's is that within a sphere whose radius is about 0.4 of its atom's shortest bond.", "A label such as Al1 counts that element's sites, in the structure's order.", "The polarisation is averaged over about 0.1 eV.", "r²SCAN can give a metal moments that are too large, or that the real one lacks, and can choose the wrong order."], "caution": "Some of these results are doubtful; see the notes after them.", "values": {"magnetic_order": "ferromagnetic", "kind_of_order_is_decided_in_this_method": true, "net_moment_μB_per_formula_unit": 1.48, "magnetisation_T": 0.23, "site_moments_μB": {"Y": 0.3, "Sc": 0.41, "Al1": -0.03, "Al2": -0.06}, "spin_polarisation_at_fermi_level_percent": 42, "list_of_orders": [{"order": "parallel spins", "energy_meV_per_magnetic_atom": 0}, {"order": "spins opposed in none of the Sc–Sc pairs at 3.90 Å and 2/3 at 5.30 Å (0.2 μB on only 1/3 of the Y and 0.3 μB on Sc)", "energy_meV_per_magnetic_atom": 19.7}, {"order": "spins opposed in all of the Sc–Sc pairs at 3.90 Å and none at 5.30 Å (no moment on Y and 0.2 μB on Sc)", "energy_meV_per_magnetic_atom": 51}, {"order": "no moments", "energy_meV_per_magnetic_atom": 55}]}, "structure": {"cell": {"a": 8.162, "c": 3.899}, "sites": [["Y", "3f", 0.3987, 0, 0], ["Sc", "3g", 0.7396, 0, 0.5], ["Al", "1a", 0, 0, 0], ["Al", "2d", "1/3", "2/3", 0.5]], "relaxed_in": "r²SCAN", "starting_structure": "a calculated one from the Alexandria database"}, "ground_state": {"method": "r²SCAN", "program": "dft", "energy_above_hull_meV_per_atom": 21}, "notes_on_the_results": {"notes": ["By their coarse meshes of k-points, the list's energies can be several meV off.", "This is the lowest state found from 15 collinear starts. The list's distances and energies, per Y or Sc atom, are from rougher runs with fewer k-points, on the structure relaxed from parallel spins. With the two compared states relaxed and with the full k-points, the best other state lies 9.6 meV per Y or Sc atom higher.", "The best other state, which lay at +19.7 meV per Y or Sc atom in the rougher runs, has relaxed into a structure that differs from the ground state's by a strain of up to 4.7% and shifts of up to 0.11 Å. A start with parallel spins that is relaxed from there reaches no clearly lower form."]}}